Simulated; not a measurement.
{"formula": "NH4LaCl4", "space_group": "I4_1/a", "property": "relaxed structure and formation energy", "method": {"name": "r²SCAN", "program": "dft", "known_error": "On oxides and halides in our tests, it missed measured formation enthalpies by 0.07 eV per atom and volumes by 1% on average. Its competing phases and elements may have used any of our builds. Put on one zero, their energies agreed within 0.13 meV per atom in nine of ten, but about one magnetic run in fifty ended in another state."}, "notes": ["A learned potential took the relaxation's first steps, and DFT finished it. No distortion of lower symmetry was looked for, except any that an order of spins or orbitals brings, so the crystal may be unstable against one.", "The hull is built from a list of measured and predicted phases of these elements, in the same method. Most of those were relaxed by a learned potential and then loosely by DFT, which in a few left the potential's cell as it was.", "The formation energy leaves out zero-point energy, which matters with so much hydrogen, and in our tests those of compounds rich in N–H bonds lay 0.06 to 0.19 eV per atom below their measured enthalpies.", "Our list of phases has no other structure of this formula, so none was compared.", "The gap in r²SCAN is typically 20 to 30% too narrow, by our tests."], "structure": {"origin_choice": 2, "cell": {"a": 7.209, "c": 13.753}, "sites": [["N", "4a", 0, 0.25, 0.125], ["H", "16f", 0.081, 0.1661, 0.1677], ["La", "4b", 0, 0.25, 0.625], ["Cl", "16f", 0.2218, -0.0048, 0.5046]], "relaxed_in": "r²SCAN", "before_relaxation": {"source": "a calculated one from the Open Quantum Materials Database", "space_group": "I4_1/a", "origin_choice": 2, "cell": {"a": 7.254, "c": 13.659}, "sites": [["N", "4a", 0, 0.25, 0.125], ["H", "16f", 0.0747, 0.1594, 0.1684], ["La", "4b", 0, 0.25, 0.625], ["Cl", "16f", 0.2195, 0.0014, 0.4995]]}}, "values": {"formation_energy_eV_per_atom": -1.496, "energy_above_hull_meV_per_atom": 20, "cohesive_energy_eV_per_atom": 3.82, "band_gap_eV": 4.11, "gap_is_direct": false, "least_direct_gap_eV": 4.12, "density_g_per_cm3": 2.78, "volume_Å3_per_atom": 17.87, "magnetic_order": "none", "dimensions_of_bonding": 3, "is_polar": false, "nearest_neighbours_Å": {"N–H": 1.03, "H–Cl": 2.23, "La–Cl": 2.95}, "neighbours": {"N": "4 H at 1.03 Å", "H": "1 N at 1.03 Å, facing 1 Cl at 2.23 Å (N–H···Cl 177°)", "La": "8 Cl (4 at 2.95 and 4 at 2.98 Å) [LaCl₈ cube]", "Cl": "1 H at 2.23 Å (bonded to another atom) and 2 La at 2.95 and 2.98 Å (La–Cl–La 115°)"}, "lowest_mixture_of_other_formulas": [{"formula": "NH4Cl", "space_group": "P-43m", "share_of_atoms": 0.6, "formation_energy_eV_per_atom": -0.664, "structure_is_from": "the Materials Project"}, {"formula": "LaCl3", "space_group": "P6_3/m", "share_of_atoms": 0.4, "formation_energy_eV_per_atom": -2.794, "structure_is_from": "the Materials Project"}], "energy_above_that_mixture_meV_per_atom": 20}, "notes_on_the_results": {"notes": ["Through its 8 Cl, La shares edges with 4 La. That count leaves out N.", "The formation energy is relative to N₂ molecules, H₂ molecules, double hcp La and Cl₂ molecules.", "No moments survive from a start with parallel spins.", "The band gap is indirect, from Γ to the zone-boundary point k = (0.5, 0, 0.5). The least direct gap lies at Γ. Here k is in the reciprocal axes of the conventional cell."]}, "run_times": {"relaxation_and_ground_state": ["The learned potential PET-MAD, first guess at the structure, which DFT may not use (20 atoms): 13 s on 4 vCPUs (AMD EPYC).", "r²SCAN single point (20 atoms, 32 k-points, spin-polarised): 9 s on 4 vCPUs (AMD EPYC).", "r²SCAN relaxation, 2 runs (20 atoms): 6 s (5×5×5 k-mesh, 2 steps) and 21 s (32 k-points, 7 steps) on 16 vCPUs (Intel Xeon).", "r²SCAN single point with band energies, 2 runs (20 atoms, 32 k-points): 6 s (bands at 26 k-points) and 12 s (bands at 35 k-points) on 16 vCPUs (Intel Xeon).", "Together these used 13 vCPU-minutes."]}}